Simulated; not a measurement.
{"material": "amorphous In₆₂Ga₃₈ oxide", "nominal_atomic_percent": {"Ga": 15.2, "In": 24.8, "O": 60.0}, "how_its_cells_were_made": "The learned potential PET-MAD-S 1.6 cooled 6 melts of about 100 atoms (starting temperature 3100 to 3600 K) at 68 to 79 K/ps, with its pressure corrected to DFT's, to 45% of their starting temperature, and then to 300 K in a few ps. VASP, in r²SCAN+rVV10 without spin, then relaxed each glass's atoms and volume at 0 K. Springs kept the hot anions from pairing. So fast a quench leaves more disorder than a real glass has, and the composition may really crystallise or unmix.", "cell": "Number 1 of 6. One cell's values scatter about the glass's.", "atoms_in_the_cell": {"Ga": 15, "In": 25, "O": 60}, "structure": {"method": "A learned potential's quench, last relaxed in r²SCAN+rVV10 by our DFT code.", "cubic_cell_side_angstrom": 10.872, "positions_angstrom": {"Ga": [[6.61, 0.42, 8.84], [8.63, 0.94, 3.52], [8.29, 3.96, 5.23], [2.66, 3.25, 6.07], [7.88, 6.09, 8.04], [8.42, 7.95, 1.62], [9.06, 3.25, 1.97], [10.63, 3.9, 7.78], [7.84, 0.07, 0.57], [2.26, 5.12, 8.77], [1.62, 2.93, 0.03], [2.67, 9.67, 2.61], [10.17, 5.03, 10.61], [10.27, 5.75, 3.26], [10.56, 0.67, 8.33]], "In": [[8.2, 3.06, 9.11], [2.51, 1.82, 2.64], [7.01, 5.1, 0.41], [5.93, 1.49, 6.02], [4.72, 10.52, 0.12], [1.84, 6.75, 5.99], [7.69, 7.09, 4.78], [8.75, 9.58, 7.0], [10.83, 1.82, 5.21], [2.48, 10.44, 5.76], [5.96, 7.81, 10.0], [2.62, 8.24, 8.76], [0.92, 10.62, 0.38], [5.2, 8.95, 6.68], [9.7, 8.3, 9.83], [3.88, 5.14, 0.73], [5.07, 7.1, 2.87], [5.04, 5.88, 6.64], [1.48, 7.33, 0.77], [5.49, 10.68, 3.45], [5.82, 3.32, 3.0], [2.51, 4.9, 3.47], [2.94, 1.18, 8.35], [5.06, 3.28, 9.05], [10.64, 9.04, 3.94]], "O": [[5.45, 6.56, 0.77], [4.56, 1.75, 3.24], [7.71, 1.26, 10.05], [6.89, 4.83, 9.14], [4.13, 2.4, 6.89], [4.85, 0.97, 9.37], [6.22, 10.79, 1.54], [4.64, 5.01, 2.97], [5.36, 3.71, 0.27], [5.61, 7.37, 5.09], [1.36, 6.69, 8.01], [8.86, 5.46, 4.35], [1.02, 8.82, 10.14], [0.82, 4.28, 9.95], [1.7, 1.44, 6.48], [6.61, 3.19, 4.97], [1.2, 0.63, 9.36], [1.06, 9.08, 2.02], [7.18, 0.43, 4.49], [0.9, 5.94, 4.3], [4.31, 9.03, 2.91], [10.47, 6.75, 0.15], [7.47, 4.25, 2.28], [1.81, 3.01, 4.34], [7.07, 7.8, 2.85], [4.66, 10.6, 5.43], [9.08, 9.53, 0.84], [4.04, 8.71, 10.22], [9.47, 10.17, 8.93], [2.7, 6.22, 10.26], [1.38, 8.7, 5.23], [9.47, 5.05, 8.66], [8.85, 7.67, 8.03], [2.54, 3.69, 1.56], [3.3, 5.05, 5.51], [3.2, 10.04, 7.69], [6.65, 9.79, 10.06], [10.1, 0.31, 6.58], [8.81, 3.85, 0.11], [9.74, 3.4, 6.25], [2.97, 0.05, 1.18], [4.11, 4.97, 8.28], [1.51, 4.09, 7.31], [0.82, 1.69, 1.16], [6.67, 2.23, 7.88], [6.12, 7.36, 7.98], [8.96, 8.63, 5.21], [2.83, 6.61, 2.17], [8.54, 1.42, 1.75], [9.84, 7.48, 2.74], [9.23, 2.71, 3.88], [7.28, 5.46, 6.37], [7.91, 7.11, 10.87], [6.74, 10.38, 7.21], [2.95, 2.9, 9.63], [10.46, 4.54, 1.9], [10.28, 0.2, 3.82], [2.2, 0.11, 3.79], [10.11, 2.38, 8.72], [3.62, 7.57, 6.89]]}}, "density": {"method": "The volume that VASP's r²SCAN+rVV10 gave after the learned potential's quench.", "known_error": "It was 4% from the measured density (root mean square) in 45 oxide glasses and dense films.", "g_per_cm3": 6.3}, "thermal_conductivity": {"method": "Calculated by the harmonic theory of Allen and Feldman, in r²SCAN+rVV10 without spin, by our plane-wave PAW DFT code. That relaxed the cell's atoms again at its volume, to 0.003 eV/Å, and found its force constants by perturbation theory, at 500 eV and Γ. They were interpolated to 4×4×4 wavevectors, with the long-ranged forces of the Born charges. A mode's diffusivity sums its couplings to the others by the heat flux, and we gave that sum's delta function a Gaussian's standard deviation of 1 meV, which is four spacings of the lower half of the modes. The modes have Bose–Einstein statistics, and the structure is frozen at every temperature. Anharmonicity, the long free paths of sound waves, any electrons' heat and a film's interfaces are left out.", "known_error": "It usually reads low, and it failed its check on films. For about 55 bulk oxide glasses at room temperature, it gave a median 0.8 of the measured value, and 0.65 to 1.1 for eight in ten. About a quarter of those were measured as diffusivities, which we multiplied by our own heat capacities. For 19 oxide and nitride films the median was 0.8 too, but that range was 0.5 to 1.6, and it predicted the changes between one laboratory's films no better than assuming none. In–Zn and In–Ga–Zn oxides read 0.45 to 0.75, and no oxide of Hf or Zr could be checked. Other temperatures are nearly unchecked, and the cold values can be much lower still, as Si₃N₄'s was at 100 K.", "at_300_k_w_per_m_k": 0.799, "along_x_y_and_z_at_300_k_w_per_m_k": [0.768, 0.825, 0.803], "by_temperature_w_per_m_k": {"100 K": 0.454, "150 K": 0.596, "200 K": 0.69, "250 K": 0.755, "300 K": 0.799, "400 K": 0.852, "500 K": 0.881, "600 K": 0.898}}, "dielectric_response": {"method": "Perturbation theory in r²SCAN+rVV10 by our DFT code, on a shifted 2×2×2 mesh, with the ions' part from the harmonic modes at Γ. One soft mode can dominate that part in a cell.", "known_error": "These weren't themselves checked against measurements. In 356 oxide cells both constants were a median 2% above those of a method in VASP, whose static constant erred by about 25% against measured oxides. That one was 1.6 to 1.8 times too high for five of nine films with much La or Zr, and only 0.4 to 0.6 of the four highest measured constants, those of Nb₂O₅, SrTa₂O₆, LaLuO₃ and a bismuth borate.", "electronic_dielectric_constant": 4.18, "static_dielectric_constant": 13.9, "mean_born_charges_e": {"Ga": 2.97, "In": 3.23, "O": -2.09}}, "run_times": ["r²SCAN+rVV10 relaxation, perturbation theory with a field and Allen–Feldman sums in our DFT code (100 atoms): 677 s on 16 vCPUs (AMD EPYC)."]}